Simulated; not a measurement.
{"formula": "ZnAl2S4", "space_group": "I-4", "property": "effective masses", "method": {"name": "r²SCAN without spin–orbit coupling or phonons, as the bare bands' conductivity masses, averaged over each edge's carriers at 300 K", "program": "The DFT code and BoltzTraP2 26.3.1", "known_error": "In our tests against HSE06 with spin–orbit coupling, r²SCAN's mean masses were 8% off for the electrons of 12 semiconductors and 13% off for the holes of nine, which were mostly too light."}, "notes": ["A carrier's mass is the harmonic mean over directions.", "The distance to the next band is the least at one k-point, among the states within 0.1 eV of the edge.", "Coordinates of k are in the reciprocal axes of the conventional cell.", "The remaining notes are on the crystal's structure and ground state.", "The gap in r²SCAN is typically 20 to 30% too narrow, by our tests."], "values": {"electron_mass_mₑ": 0.46, "electron_masses_by_direction_mₑ": {"in the ab plane": 0.38, "along c": 0.87}, "electron_density_of_states_mass_mₑ": 0.56, "effective_density_of_conduction_states_at_300_K_per_cm3": 1.1e+19, "conduction_bottom_at": "Γ", "distance_to_the_next_conduction_band_eV": 0.1, "hole_mass_mₑ": 2.0, "hole_masses_by_direction_mₑ": {"in the ab plane": 1.9, "along c": 2.1}, "hole_density_of_states_mass_mₑ": 4.0, "effective_density_of_valence_states_at_300_K_per_cm3": 2e+20, "valence_top_at": "zone-boundary point k = (0.5, 0.5, 0)", "distance_to_the_next_valence_band_eV": 0.0}, "structure": {"cell": {"a": 5.314, "c": 10.348}, "sites": [["Zn", "2a", 0, 0, 0], ["Al", "2b", 0, 0, 0.5], ["Al", "2c", 0, 0.5, 0.25], ["S", "8g", 0.2434, 0.2433, 0.6291]], "relaxed_in": "r²SCAN", "starting_structure": "a calculated one from the Open Quantum Materials Database"}, "ground_state": {"method": "r²SCAN", "program": "dft", "energy_above_hull_meV_per_atom": 0, "magnetic_order": "none"}, "run_times": {"this_property": ["r²SCAN single point with band energies, 2 runs (7 atoms, 75 k-points): 10 s (bands at 67 k-points) and 10 s (bands at 54 k-points) on 4 vCPUs (AMD EPYC).", "r²SCAN single point with band energies, 4 runs (7 atoms, 75 k-points): from 8 s (bands at 258 k-points) to 10 s (bands at 320 k-points) on 16 vCPUs (AMD EPYC), summing to 35 s.", "BoltzTraP2, band interpolation and Boltzmann transport (7 atoms, 5 bands, 639 irreducible k-points): 42 s on 4 vCPUs (AMD EPYC).", "Together these used 13 vCPU-minutes."]}}